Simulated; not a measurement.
{"film": "amorphous In–Zn oxide (In:Zn = 1:2)", "defect": "two H in an oxygen vacancy", "series": "Pairs of H in oxygen vacancies in amorphous In–Zn oxide (In:Zn = 1:2), from site to site", "method": "Plane-wave PAW DFT in our DFT code, at the one k-point (¼, ¼, ¼) and at the film's own fixed lattice. r²SCAN found the structures, with the middle of a smooth cutoff at 330 eV in the searches and then at 540 eV. HSE06, DD-PBE0 and HISS are single points at those structures, at 510 eV. DD-PBE0 has 1/ε∞ = 0.249 of exact exchange, by the film's calculated ε∞, and HISS is a double range-separated hybrid. An even number of electrons was relaxed without spin, and then tested for a lower magnetic state in r²SCAN, but in the hybrids only at saddles with a narrow gap. \"HSE06, relaxed\" is no single point, but has each structure converged again in HSE06. At each charge DFT relaxed starting structures about the site, and for a full shell that stayed there a learned potential proposed more. The lowest form at the site was taken, which needn't be the lowest in the cell. Where hops were searched, it then settled, step by step, into any lower minimum that it reaches with its electrons kept, either over less than 0.2 eV or, if that minimum is no hop away, by a way no higher than its lowest hop. Values are for the settled form unless they say otherwise. At charge 0 only forms with both H on metals were searched, and others may lie lower. At +2, which was searched less widely, the pair is H₂, or one H on metal with a hydroxyl near it. A formation energy has the Fermi level at the conduction edge, counts O from ½O₂ and H from ½H₂ at rest, and has Kumagai and Oba's correction for a charge's images. A level (q/q′) is the Fermi level at which those charges tie. Levels are counted from the same method's conduction edge in the perfect cell, with its atoms at rest, so a negative one is in the gap and a positive one in the band. That edge is at Γ, from a 2×2×2 mesh. Electrons that spread over more than a quarter of the atoms are the band's, and give no value. Atoms' shares and charges, lengths and harmonic wavenumbers are r²SCAN's. A free energy adds the ideal gas and three modes for each atom that comes or goes, and no other change in the film's vibrations or edges. To see whether the glass itself had relaxed, each full shell's form was undone, with any missing O put back in the best of up to 25 holes. A form one hop away wasn't, and may include such a gain. It's the end of one of the lowest few hops, and others may end lower. In, Ga and Zn count as bonded to O within 2.65, 2.35 and 2.5 Å, and to H within 2.45, 2.2 and 2.25. A bond to O is broken or made if it passes that by 0.15 Å on both sides. Coordinates are in Å from the O, the vacant site, the H or the middle of two H.", "film's_making": "The film is modelled by 7 cubic, periodic and stoichiometric cells of 156 atoms, with no surface and no hydrogen of their own. A learned potential cooled each from a melt, at 10 K/ps from 1,900 to 700 K, at no pressure. 1 more of this film's cells was dropped for beginning to crystallise. r²SCAN relaxed the cells to zero pressure, though a cube keeps a shear stress of about 1 GPa, and aged them: it put a vacancy (neutral, and +2) or a proton at each O, or a hydride beside each metal atom, relaxed, undid that and relaxed again, and kept any form that was over 0.04 eV lower with no O–O or metal–metal bond. A wider search can still find lower ones. A sputtered or ALD film isn't made so, and its structure may differ.", "known_errors": "At 34 sites r²SCAN's search was repeated with twice the effort and another seed. Of their 60 forms, 49 kept their energy within 0.05 eV. Seven came out lower, by up to 0.4 eV (about 30% of r²SCAN's gap), and four higher, by up to 0.75. Forms in five compositions were relaxed again in cells eight times as large, in r²SCAN at the lower cutoff and with no new search. Some bare vacancies then gave their electrons to the band, and fell by 0.4 to 1.5 eV (30% of r²SCAN's gap or more), so the small cell can hold forms that a film wouldn't. They were all three neutral ones whose filled level lay within 0.3 eV of the conduction edge, three of 13 from there to 0.7, and seven of nine at +1 within 0.6, but none of 13 deeper forms. With electrons kept at the defect, 39 levels moved by 0.05 eV (root mean square; 4% of that gap), and 81 formation energies by 0.06, but 20 others, in which more than five atoms move over 0.5 Å, by 0.18 (15%). At the same structures, 16 r²SCAN levels differed in VASP by 0.04 eV, and 40 formation energies by 0.07 (root mean squares; 3 and 5% of the gap). From each method's conduction edge, 29 levels lay on average 0.57 eV higher in r²SCAN than in the RPA with G₀W₀'s edge, and 0.40 higher in HSE06 (19 and 14% of G₀W₀'s gap). DD-PBE0's and HISS's differed from the RPA's by 2 and 5% of it (root mean squares), though their gaps are 17% wider.", "lab_check": "We found no measured thermodynamic level or formation energy of this defect in an amorphous film, so those and their trends with composition are unchecked. HSE06's gap of amorphous InGaZnO₄ is 21% under measured ones, and DD-PBE0's and HISS's are 8 to 9% over.", "cell": {"atoms": "In24 Zn48 O84", "side_Å": 12.44, "film's_density_g/cm³": 6.17}, "site": "cell 3, site 97 (In2Zn2), an O that was chosen at random, apart from its cell's others, but its defect then led to a lower form of the cell, in which it needn't be a typical one", "that_O_in_the_perfect_film": {"its_metals_(and_how_many_O_each_has)": "Zn at 2.07 Å (5 O), Zn at 2.12 Å (5 O), In at 2.12 Å (5 O), In at 2.23 Å (6 O)", "Bader_charge_e": -1.3, "electron's_potential_energy_over_the_mean_at_O_eV": 0.57, "atoms_within_3.5_Å_xyz": "O 0.00 0.00 0.00; Zn -0.65 -0.79 1.80; Zn -1.51 -1.05 -1.05; In -0.82 1.84 -0.65; In 2.18 -0.42 0.21; O 1.33 -1.61 1.74; O -2.36 0.71 -1.46; O -2.15 -1.76 0.73; O -0.39 -2.71 -1.27; O 1.00 2.48 -1.54; O 2.55 1.53 1.03; Zn 0.97 -3.00 0.48; O -0.57 3.00 1.09; O -1.41 0.76 2.96; O 3.00 0.34 -1.58; O 2.33 -2.38 -0.76"}, "cell's_gap_eV": {"r²SCAN": 0.93, "HSE06": 2.03, "DD-PBE0": 2.71, "HISS": 2.93, "HSE06, relaxed": 2.06}, "calculated_static_permittivity_in_the_correction": 14.1, "charges": [{"charge": "+2", "starting_structures": "31", "hydrogen_is": "one H on metal and a hydroxyl", "hydrogen": [{"nearest_O_Å": 2.625, "its_metals": "In at 1.87 Å (4 O), Zn at 1.91 Å (4 O)", "other_H_Å": 3.621, "Bader_charge_e": -0.45}, {"nearest_O_Å": 0.974, "next_O_Å": 2.08, "between_those_O_Å": 3.03, "nearest_O's_metals": "Zn at 2.07 Å (4 O), In at 2.17 Å (5 O), Zn at 2.21 Å (4 O)", "other_H_Å": 3.621, "Bader_charge_e": 0.56}], "from_the_chosen_site_Å": 2.07, "film's_change": {"furthest_move": "In by 0.54 Å", "move_over_0.5_Å": "1 In", "bonds_broken": "1 Zn–O"}, "H's_wavenumbers_cm⁻¹": [3553, 1381, 936, 824, 688, 605], "of_which_the_images'_correction_in_r²SCAN_eV": 0.41, "to_add_for_a_free_energy_eV": {"for its O, against 0.2 bar of O₂": {"100 °C": -0.38}, "for its H, against 0.05 bar of H₂": {"100 °C": 0.73}, "note": "Those two gases can't be in equilibrium together. In H₂, water sets a far lower potential for O, which wasn't calculated."}}, {"charge": "+1", "starting_structures": "2, of which 1 trapped their charge elsewhere in the film and 1 gave electrons to the conduction band", "no_form": "r²SCAN found none here, and the hybrids weren't tried."}, {"charge": "0", "starting_structures": "39, of which 3 went to another place or bonding", "hydrogen_is": "two H on metals", "hydrogen": [{"nearest_O_Å": 2.609, "its_metals": "In at 1.87 Å (4 O), Zn at 1.93 Å (4 O)", "other_H_Å": 3.896, "Bader_charge_e": -0.46}, {"nearest_O_Å": 2.595, "its_metals": "Zn at 1.68 Å (4 O), Zn at 1.73 Å (3 O)", "other_H_Å": 3.896, "Bader_charge_e": -0.44}], "from_the_chosen_site_Å": 1.72, "film's_change": {"furthest_move": "O by 1.01 Å", "move_over_0.5_Å": "2 O, 1 Zn and 1 In", "bonds_broken": "3 Zn–O", "bonds_made": "1 In–O"}, "atoms_within_3.5_Å_xyz": "In -0.44 1.57 1.04; H 0.08 0.02 1.95; H -0.08 -0.02 -1.95; O -1.98 0.45 0.20; Zn -1.43 -1.38 0.55; O 1.39 2.20 0.11; O -0.01 -2.78 0.40; Zn -1.62 -0.60 -2.48; Zn 2.57 1.29 -1.24; Zn 0.06 1.38 -2.85; O -2.19 -2.00 -1.23; O 3.38 0.12 0.12; In 1.64 -2.96 -0.89", "H's_wavenumbers_cm⁻¹": [1381, 1339, 1204, 695, 591, 549], "to_add_for_a_free_energy_eV": {"for its O, against 0.2 bar of O₂": {"100 °C": -0.38}, "for its H, against 0.05 bar of H₂": {"100 °C": 0.58}, "note": "Those two gases can't be in equilibrium together. In H₂, water sets a far lower potential for O, which wasn't calculated."}}], "notes": ["Adding this defect and undoing it lowered the cell by 0.35 eV in r²SCAN, so the search began again from the lower cell, in which the chosen O may have moved, and all values are counted from that.", "At charge 0, it settled outside the places or the bonding that were searched, and the values are for where it went."], "note_on_the_runs": "A run of rough relaxations has up to four, with the time of all and the steps of the longest.", "run_times": ["rough r²SCAN relaxations of a search, in our DFT code, 81 runs (156 to 157 atoms): 24 to 584 s each on 8 vCPUs (AMD EPYC).", "relaxations with a learned potential, and not DFT, 6 runs (157 atoms): 4 to 8 s each on one shared H100.", "r²SCAN relaxation and single point, in our DFT code, 8 runs (156 to 157 atoms): 123 to 199 s each on 8 vCPUs (AMD EPYC).", "rough r²SCAN relaxations of a search, in our DFT code, 9 runs (156 to 157 atoms): 95 to 971 s each on 4 vCPUs (AMD EPYC).", "single points in HSE06, DD-PBE0, HISS, with the search for lower states, in our DFT code, 4 runs (156 to 157 atoms): 40 to 42 s each on one H100.", "HSE06 relaxation and single point, in our DFT code, 4 runs (156 to 157 atoms): 22 to 28 s each on one H100.", "r²SCAN force constants by finite differences, in our DFT code, 3 runs (156 to 157 atoms): 239 to 440 s each on 8 vCPUs (AMD EPYC, Intel Xeon).", "the molecule O₂ in each method, in our DFT code (2 atoms): 65 s on one H200.", "the molecule H₂ in each method, in our DFT code (2 atoms): 80 s on one H200.", "single points in r²SCAN, HSE06, DD-PBE0, HISS, with the search for lower states, in our DFT code (156 atoms): 104 s on one H100.", "single points in HSE06, with the search for lower states, in our DFT code (156 atoms): 34 s on one H100."]}